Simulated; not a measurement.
{"formula": "Na3LiNp2S6", "space_group": "C2/m", "property": "effective masses", "method": {"name": "r²SCAN without spin–orbit coupling or phonons, as the bare bands' conductivity masses, averaged over each edge's carriers at 300 K", "program": "The DFT code and BoltzTraP2 26.3.1"}, "notes": ["A carrier's mass is the harmonic mean over directions.", "The distance to the next band is the least at one k-point, among the states within 0.1 eV of the edge.", "The masses are averaged over magnetic domains.", "The moments are held in their order, which a real crystal may have lost at 300 K. Another order, even of nearly the same energy, can halve or double a heavy mass.", "Values are capped at 50 mₑ. A heavier mass is only rough, and the interpolation's noise can make it far too light.", "In reality an actinide's 5f bands are much changed by spin–orbit coupling and by correlation, which are left out, so the figures for any edge that is made of them are only a rough guide.", "The remaining notes are on the crystal's structure and ground state.", "A partly filled 5f shell has several states in r²SCAN, and a calculation can end in one that is up to 0.1 eV per atom above the lowest, with another gap and another ranking of the magnetic orders.", "The ground state's moments on neptunium are the spins alone, without the orbital moments that spin–orbit coupling brings. The real moments on neptunium, and their order, may be quite different, or they may vanish.", "r²SCAN puts the filled 5f levels of neptunium too high and the empty ones too low, so the real gap may be much wider than r²SCAN's.", "With spin–orbit coupling a gap in r²SCAN is usually too narrow, so it needn't be nearer the real one than the gap without.", "r²SCAN can choose the wrong magnetic order, or give one to a crystal that really has none."], "caution": "Some of these results are doubtful; see the notes after them.", "values": {"electron_mass_mₑ": 11, "electron_masses_by_direction_mₑ": {"along b": 5.2, "along a": 13, "normal to the ab plane": "over 50"}, "electron_density_of_states_mass_mₑ": 11, "effective_density_of_conduction_states_at_300_K_per_cm3": 9.2e+20, "distance_to_the_next_conduction_band_of_its_spin_eV": 0.02, "hole_mass_mₑ": 13, "hole_masses_by_direction_mₑ": {"along b": 7.3, "at 5° from [10−1]": 17, "at 4° from [101]": 29}, "hole_density_of_states_mass_mₑ": 13, "effective_density_of_valence_states_at_300_K_per_cm3": 1.1e+21, "distance_to_the_next_valence_band_of_its_spin_eV": 0.0}, "structure": {"cell": {"a": 6.886, "b": 11.918, "c": 6.956, "beta": 109.24}, "sites": [["Na", "2a", 0, 0, 0], ["Na", "4g", 0, 0.3386, 0], ["Li", "2d", 0, 0.5, 0.5], ["Np", "4h", 0, 0.167, 0.5], ["S", "4i", 0.2311, 0, 0.7272], ["S", "8j", 0.2482, 0.3276, 0.7267]], "relaxed_in": "r²SCAN", "starting_structure": "a calculated one from the Alexandria database"}, "ground_state": {"method": "r²SCAN", "program": "dft", "energy_above_hull_meV_per_atom": 0, "magnetic_order": "antiferromagnetic"}, "notes_on_the_results": {"notes": ["Electrons: 5.16 mₑ along b, 13.4 along a and 480 normal to the ab plane, with a harmonic mean of 11.1. Their density-of-states mass, with all bands and valleys, is 11.0 mₑ. At the edge's own wavevector, the next band of its spin lies 0.09 eV higher. Among the states within 0.1 eV of the edge, that vertical distance falls to about 0.02 eV.", "The gap of these bands, 1.13 eV, is well under HSE06's, 2.54, so their edges may be other states than the real ones, or have other shapes.", "The magnetic cell is twice as large as the crystal's primitive cell. That folds the bands, so the next band can be the same one, brought from another wavevector."], "on_the_method": {"known_error": "We have no test on magnets or on bands as narrow as its electrons' and holes', whose masses depend strongly on the functional, and whose real carriers often hop as small polarons."}}, "run_times": {"this_property": ["r²SCAN single point with band energies, 5 runs (24 atoms, 80 k-points, spin-polarised): from 4.7 min (bands at 294 k-points) to 12 min (bands at 320 k-points) on 16 vCPUs, summing to 44 min.", "BoltzTraP2, band interpolation and Boltzmann transport (24 atoms, 22 bands, 309 irreducible k-points): 5 s on 4 vCPUs (AMD EPYC).", "Together these used 12 vCPU-hours."]}}